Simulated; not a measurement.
{"formula": "Ag2Ti4O9", "space_group": "C2/m", "property": "point defect", "of": {"defect": "Cl on O's site", "site": ["O", "4i", 0.4813, 0, 0.1366]}, "method": {"name": "HSE06 supercell at one k-point, with the atoms held where r²SCAN left them after a search in PBEsol, and corrected for its size", "program": "VASP 6.6.1, with our DFT code for the band gap and the permittivities, and pydefect 0.10.1 for the correction", "known_error": "Twenty donors' levels were 0.13 eV from measured ones on average, but the eight deeper than 0.1 eV were 0.3 off and the worst 1.2."}, "notes": ["Only the nearest neighbours are listed, so longer bonds may be left out.", "In such a compound of Ti, HSE06's gap may be too wide as well as too narrow, and the levels' depths err with it.", "The remaining notes are on the crystal's structure and ground state.", "r²SCAN puts Cu's and Ag's filled d levels too high, so such a compound's gap is typically 0.8 to 1.5 eV too narrow, and can close."], "caution": "Some of these results are doubtful; see the notes after them.", "structure": {"cell": {"a": 17.57, "b": 3.721, "c": 12.132, "beta": 110.14}, "sites": [["Ag", "4i", 0.0187, 0, 0.3801], ["Ag", "4i", 0.0597, 0, 0.1585], ["Ti", "4i", 0.2564, 0, 0.8363], ["Ti", "4i", 0.3017, 0, 0.6086], ["Ti", "4i", 0.3454, 0, 0.3821], ["Ti", "4i", 0.3853, 0, 0.1445], ["O", "4i", 0.1439, 0, 0.8436], ["O", "4i", 0.1873, 0, 0.6332], ["O", "4i", 0.229, 0, 0.4209], ["O", "4i", 0.2709, 0, 0.2057], ["O", "4i", 0.3188, 0, 0.9817], ["O", "4i", 0.3437, 0, 0.7665], ["O", "4i", 0.3881, 0, 0.5509], ["O", "4i", 0.4306, 0, 0.3354], ["O", "4i", 0.4813, 0, 0.1366]], "relaxed_in": "r²SCAN", "starting_structure": "a calculated one from the Materials Cloud three-dimensional crystals database, as copied in the data set Massive Atomic Diversity"}, "values": {"host_band_gap_eV": 3.17, "stable_charges": [1, 0], "transition_levels": [{"charges": "+1/0", "above_valence_band_eV": 2.28, "below_conduction_band_eV": 0.89}]}, "ground_state": {"method": "r²SCAN", "program": "our DFT code", "energy_above_hull_meV_per_atom": 20, "magnetic_order": "none"}, "notes_on_the_results": {"notes": ["Charges from +1 to −1 were calculated, in a supercell of 90 atoms whose images lie 10.4 Å apart. There, at one mean-value k-point, away from Γ, VASP relaxed nine defect structures with PBEsol, and then, with r²SCAN, the best at each charge that the defect held. A relaxation stops, often at its first step in the second functional, once it is predicted to gain under 4 meV more in the first or 8 meV in the second, and that gain is counted. One that runs out of steps may have up to 50 meV left. The size correction (after Kumagai and Oba) uses a static permittivity of 14 to 24 by axis. Of three sites it is on the one that is lowest at a charge of +1, by 1.29 and 3.05 eV in PBEsol. Its other charges were started only there, and on another site its levels may differ. Of the nine sites that O has, only three were calculated.", "VASP then ran HSE06 on two of the defect's structures and on the perfect cell, with the atoms held. Those are the states that were stable in r²SCAN or might become so, and the hybrid hasn't tested any other charge. The valence-band top is the perfect cell's highest level, moved by r²SCAN's step from its k-point to the true top, and the gap of 3.2 eV is HSE06's by our DFT code.", "As the Fermi level rises through the gap, the defect's charge goes from +1 to 0. (+1/0) lies 2.28 eV above the valence-band top and 0.89 eV below the conduction-band bottom. No negative state was found to be stable in the gap.", "Counting from the valence-band top, the study from r²SCAN's energies, in the same gap, has (+1/0) at 2.36 eV.", "At a charge of +1, it has 1 Ti at 2.36 Å, 2 Ag at 2.50 Å and 1 O at 2.88 Å, where O had 1 Ti at 1.72 Å, 2 Ag at 2.28 Å and 1 O at 2.83 Å, and lies 0.6 Å off the site. At a charge of 0, with one unpaired electron and 77% of the atoms' spin on one Ti, it has 1 Ti at 2.43 Å, 2 Ag at 2.49 Å and 1 O at 2.88 Å, where O had 1 Ti at 1.72 Å, 2 Ag at 2.28 Å and 1 O at 2.83 Å, and lies 0.7 Å off the site.", "At a charge of 0, HSE06 leaves a force of 1.1 eV/Å, net of any in the perfect cell, on an atom, so that state might gain up to some tenths of an eV by relaxing."]}, "run_times": {"this_property": ["Our DFT code, r²SCAN single point (30 atoms, 36 k-points): 19 s on 4 vCPUs (Intel Xeon).", "Our DFT code, HSE06 single point with band energies (30 atoms, 36 k-points, bands at 2 k-points): 6.9 min on 16 vCPUs (Intel Xeon).", "Our DFT code, r²SCAN single point with band energies (30 atoms, 60 k-points, bands at 4 k-points): 11 s on 16 vCPUs (Intel Xeon).", "Our DFT code, r²SCAN DFPT Γ-point phonons, permittivity and Born charges with their ground state (30 atoms, 60 k-points, 80-point k-mesh for the field's response in a reduced basis): 2.3 h on 16 vCPUs (AMD EPYC).", "pydefect, finite-size charge corrections, 9 runs: 2 to 4 s each on 4 vCPUs, summing to 22 s.", "Its runs, timed or not, include those on the perfect crystal, and the semilocal search for the defect's structures."]}}